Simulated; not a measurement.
{"formula": "NaY(NH2)4", "space_group": "Cc", "property": "electric field gradients and quadrupole couplings", "method": {"name": "r²SCAN", "program": "dft", "known_error": "In our tests on 74 crystals, 83 quadrupole couplings of various elements lay typically 10% from the measured ones, and within 25% four times in five, though small ones can be far off."}, "notes": ["The gradients are for atoms at rest. Vzz is the tensor's principal value of largest size. A coupling is the size of eQVzz/h, for the isotope's tabulated quadrupole moment Q (Stone, IAEA, INDC(NDS)-0833, 2021). A site's number counts its element's sites in the structure's order.", "Our tests had no ²H, and no ¹⁴N in a molecule. Where water or a CH₃, NH₃ or NH₄ group turns, a measured coupling is an average, and can be far smaller.", "The remaining notes are on the crystal's structure and ground state.", "The gap in r²SCAN is typically 20 to 30% too narrow, by our tests."], "caution": "Some of these results are doubtful; see the notes after them.", "values": {"sites": {"Na": {"Vzz_1e21_V_per_m2": -1.18, "asymmetry": 0.52, "Vzz_axis": "at 87° to the line to its nearest atom, an H", "isotope": "23Na", "quadrupole_coupling_size_MHz": 2.96, "highest_NQR_line_MHz": 1.55}, "Y": {"Vzz_1e21_V_per_m2": 2.86, "asymmetry": 0.96}, "N1": {"Vzz_1e21_V_per_m2": -7.22, "asymmetry": 0.83, "isotope": "14N", "quadrupole_coupling_size_MHz": 3.57, "highest_NQR_line_MHz": 3.41}, "N2": {"Vzz_1e21_V_per_m2": -6.42, "asymmetry": 0.93, "isotope": "14N", "quadrupole_coupling_size_MHz": 3.17, "highest_NQR_line_MHz": 3.12}, "N3": {"Vzz_1e21_V_per_m2": -6.59, "asymmetry": 0.88, "isotope": "14N", "quadrupole_coupling_size_MHz": 3.26, "highest_NQR_line_MHz": 3.16}, "N4": {"Vzz_1e21_V_per_m2": -7.38, "asymmetry": 0.8, "isotope": "14N", "quadrupole_coupling_size_MHz": 3.65, "highest_NQR_line_MHz": 3.47}, "H1": {"Vzz_1e21_V_per_m2": 3.7, "asymmetry": 0.11, "isotope": "2H", "quadrupole_coupling_size_MHz": 0.256, "highest_NQR_line_MHz": 0.199}, "H2": {"Vzz_1e21_V_per_m2": 3.77, "asymmetry": 0.13, "isotope": "2H", "quadrupole_coupling_size_MHz": 0.26, "highest_NQR_line_MHz": 0.204}, "H3": {"Vzz_1e21_V_per_m2": 3.83, "asymmetry": 0.13, "isotope": "2H", "quadrupole_coupling_size_MHz": 0.265, "highest_NQR_line_MHz": 0.207}, "H4": {"Vzz_1e21_V_per_m2": 3.84, "asymmetry": 0.1, "isotope": "2H", "quadrupole_coupling_size_MHz": 0.265, "highest_NQR_line_MHz": 0.205}, "H5": {"Vzz_1e21_V_per_m2": 3.81, "asymmetry": 0.1, "isotope": "2H", "quadrupole_coupling_size_MHz": 0.264, "highest_NQR_line_MHz": 0.204}, "H6": {"Vzz_1e21_V_per_m2": 3.88, "asymmetry": 0.13, "isotope": "2H", "quadrupole_coupling_size_MHz": 0.268, "highest_NQR_line_MHz": 0.209}, "H7": {"Vzz_1e21_V_per_m2": 3.75, "asymmetry": 0.12, "isotope": "2H", "quadrupole_coupling_size_MHz": 0.259, "highest_NQR_line_MHz": 0.202}, "H8": {"Vzz_1e21_V_per_m2": 3.75, "asymmetry": 0.11, "isotope": "2H", "quadrupole_coupling_size_MHz": 0.259, "highest_NQR_line_MHz": 0.202}}}, "structure": {"cell": {"a": 7.029, "b": 15.454, "c": 6.007, "beta": 124.49}, "sites": [["Na", "4a", 0, 0.045, 0], ["Y", "4a", 0.0184, 0.1841, 0.5012], ["N", "4a", 0.2469, 0.0733, 0.5019], ["N", "4a", 0.2649, 0.3037, 0.5194], ["N", "4a", 0.273, 0.1973, 0.9821], ["N", "4a", 0.278, 0.4203, 0.01], ["H", "4a", 0.1414, 0.3484, 0.3991], ["H", "4a", 0.1643, 0.4511, 0.8318], ["H", "4a", 0.1726, 0.3919, 0.0546], ["H", "4a", 0.2027, 0.2146, 0.0843], ["H", "4a", 0.3276, 0.283, 0.4119], ["H", "4a", 0.3583, 0.08, 0.4459], ["H", "4a", 0.349, 0.0467, 0.6901], ["H", "4a", 0.3889, 0.1499, 0.0965]], "relaxed_in": "r²SCAN", "starting_structure": "a guess, made by putting other elements into another crystal's structure, and relaxing or resizing it with learned potentials"}, "ground_state": {"method": "r²SCAN", "program": "dft", "energy_above_hull_meV_per_atom": 0, "magnetic_order": "none"}, "notes_on_the_results": {"notes": ["Where the asymmetry is near 1, Vzz's sign and axis say little."]}, "run_times": {"this_property": ["r²SCAN single point with electric field gradients (28 atoms, 144 k-points): 9 s on 16 vCPUs (Intel Xeon)."]}}